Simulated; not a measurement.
{"formula": "K2Y4Cu4Se9", "space_group": "C2/m", "property": "lattice thermal conductivity", "of": {"temperature_K": 600}, "method": {"name": "the phonons' Boltzmann equation with three-phonon, four-phonon and isotope scattering, and wave-like tunnelling between branches, on forces from r²SCAN", "program": "The DFT code, phono3py 4.13 and FourPhonon 1.3, with our own scripts for the force constants", "known_error": "In our tests near 300 K, some in PBEsol, crystals that were too anharmonic for this method or had imaginary modes came out at 0.3 to 4 times the measured value."}, "notes": ["The crystal is taken as perfectly ordered, and any mixing of its elements on one kind of site, as in a solid solution, would usually lower the conductivity, and greatly if their masses differ widely.", "An element's sites are numbered in the order in which the structure lists them.", "Wavevectors q are in the reciprocal axes of the conventional cell.", "The remaining notes are on the crystal's structure and ground state.", "r²SCAN puts Cu's and Ag's filled d levels too high, so such a compound's gap is typically 0.6 to 1.1 eV too narrow, and can close."], "caution": "Some of these results are doubtful; see the notes after them.", "values": {"conductivity_W_per_m_K": null}, "structure": {"cell": {"a": 14.247, "b": 4.1, "c": 16.479, "beta": 109.28}, "sites": [["K", "4i", 0.0321, 0, 0.7679], ["Y", "4i", 0.2333, 0, 0.6041], ["Y", "4i", 0.3449, 0, 0.9445], ["Cu", "4i", 0.2405, 0, 0.2285], ["Cu", "4i", 0.4274, 0, 0.5295], ["Se", "2a", 0, 0, 0], ["Se", "4i", 0.1348, 0, 0.4238], ["Se", "4i", 0.3018, 0, 0.105], ["Se", "4i", 0.3548, 0, 0.7777], ["Se", "4i", 0.392, 0, 0.3704]], "relaxed_in": "r²SCAN", "starting_structure": "a calculated one from the Materials Project"}, "ground_state": {"method": "r²SCAN", "program": "dft", "energy_above_hull_meV_per_atom": 6, "magnetic_order": "none"}, "notes_on_the_results": {"notes": ["The conductivity isn't settled, since in displacements as large as thermal motion's at 600 K the cubic forces are 31.3% of the harmonic ones, and we trust force constants of the lattice at rest only up to 30%. The fitted force constants give no imaginary phonon.", "Its phonons' widths are on average 10.2% of their frequencies, where we trust this perturbation theory only up to 8%. Without four-phonon scattering, whose calculated rates are unsure once they are so high, the mean width would be 6.5%. The solution itself came to 0.77 W/(m K), as a mean over directions. That and the figures below may be far off, and count as no values. In our tests, crystals that were too anharmonic mostly came out at 0.4 to 0.9 times their measured conductivities, but CuI at 4 times. The force constants were fitted to the forces in 74 randomly displaced supercells, with Born charges found by perturbation theory with r²SCAN.", "By direction, the solution came to 0.63 W/(m K) along a, 1.05 along b and 0.64 along c.", "The heat capacity is 1.72 MJ/(m³ K). In displacements as large as classical thermal motion's, the cubic forces are 31% of the harmonic ones. The strongest bonds set that figure, which says little of a loosely held atom. Over all the modes, most of which carry little heat, the phonons' widths are on average 10.2% of their frequencies, and would be 6.5% without four-phonon scattering. Four-phonon collisions make 19% of the scattering of those that carry the heat.", "Half of the heat is carried by phonons below 34 cm⁻¹, and nine tenths below 102, in a spectrum that reaches 237. Half is carried by free paths of over 11 nm, in modes that hold 0.54% of the heat capacity. Half is carried by phonons that are faster than 2.1 km/s, and half by those that live longer than 5.0 ps. These medians follow whichever modes still carry the heat, so more scattering can raise them.", "By frequency, in steps of 20 cm⁻¹ from zero, the shares of the heat are 18, 43, 19, 6, 3, 3 and 2%, with 5% above 140. By branch, counted from the lowest at each wavevector, the first 6 carry 26, 26, 18, 7, 4 and 3%, and the other 51 together 18%.", "These are the 8 modes with the largest shares of the heat on this mesh of 390 wavevectors, each with its number of equivalent wavevectors, its frequency, speed and lifetime, and their joint share: branch 3 at q = (0, 1/13, 0), ×2, 28 cm⁻¹, 4.4 km/s, 10 ps, 3.7%; branch 3 at q = (1/5, 0, 0), ×2, 20 cm⁻¹, 4.0 km/s, 17 ps, 3.5%; branch 2 at q = (1/5, 1/13, 0), ×4, 19 cm⁻¹, 2.3 km/s, 19 ps, 3.1%; branch 1 at q = (0, 1/13, 0), ×2, 14 cm⁻¹, 2.2 km/s, 28 ps, 2.5%; branch 3 at q = (1/5, 1/13, 0), ×4, 34 cm⁻¹, 4.0 km/s, 5.0 ps, 2.4%; branch 1 at q = (1/5, 1/13, 0), ×4, 17 cm⁻¹, 2.1 km/s, 16 ps, 2.2%; branch 3 at q = (1/5, 0, −1/3), ×2, 28 cm⁻¹, 3.6 km/s, 7.5 ps, 1.9%; branch 1 at q = (0, 0, 1/3), ×2, 16 cm⁻¹, 2.1 km/s, 21 ps, 1.9%. The modes nearest Γ also stand for the longer waves that the mesh misses, so their shares, and those of the lowest frequencies, depend on the mesh. The four-phonon rates are sampled at random, so the lifetime and share of a mode that is scattered mostly that way can be far off.", "It would be 19% higher without four-phonon scattering, the same with one isotope of each element, and the same by relaxation times, which treat every collision as resisting the flow. Tunnelling between modes gives 37% of it, or 0.28 W/(m K), which is left out of the shares of the heat above. Our own correction for the longest sound waves, which phono3py's mesh samples poorly, gives 10% of the conductivity. In grains of 100 nm, whose walls scatter every phonon, it is 0.70 W/(m K), or 91% as much. That includes 0.28 W/(m K) of tunnelling, which was calculated again with the walls' scattering added to the modes' widths. Of the heat in those grains, tunnelling aside, half is carried below 38 cm⁻¹ and nine tenths below 110, and the lowest three branches carry 64%. With tunnelling, the conductivity within such a grain is 0.56 W/(m K) along a, 0.94 along b and 0.58 along c. Tunnelling isn't calculated again for the mean values without four-phonon scattering and with one isotope of each element, but is held at 0.28 W/(m K).", "By the fitted force constants, the lowest optical mode at Γ is 36 cm⁻¹, moving the atoms mostly along a, with 55% of its kinetic energy on Se (19% on Se1 and 15% on Se3), 29% on Y (19% on Y2) and 14% on Cu (13% on Cu2); and the lowest mode of the waves that double the cell, at q = (0, 0, 1/2), is 22 cm⁻¹, moving the atoms mostly along b, with 49% of its kinetic energy on Se (21% on Se2 and 20% on Se5), 25% on Cu (18% on Cu2) and 23% on Y (23% on Y1). Under 40 cm⁻¹ the fit can be off by tens of cm⁻¹, and can hide a weak instability. A mode can be low because its atoms are heavy, so these shares needn't show which atom is held most loosely.", "At 600 K its phonons are strongly damped. Heat then also shifts their frequencies, which is left out, and can change the value by a third or more.", "A separate calculation of its harmonic spectrum, by frozen waves, found no imaginary mode at its own wavevectors."]}, "run_times": {"this_property": ["Drawing of randomly displaced supercells: 1 s on 4 vCPUs (AMD EPYC).", "r²SCAN single point, 78 runs: from 11 s (57 atoms, 4 k-points) to 2.5 min (95 atoms, 12 k-points) on 16 vCPUs, summing to 48 min.", "r²SCAN DFPT permittivity and Born charges with their ground state (19 atoms, 60 k-points, 180-point k-mesh for the density and further k-points of its own for the field's response): 3.4 min on 16 vCPUs (AMD EPYC).", "phono3py and FourPhonon, phonon Boltzmann transport with three-phonon scattering and randomly sampled four-phonon processes, after a fit of force constants to given forces (19 atoms, 390 three-phonon q-points): 6.7 min on 16 vCPUs (AMD EPYC).", "Together these used 15 vCPU-hours."]}}